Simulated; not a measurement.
{"formula": "Tl3Cr2NpSe6", "space_group": "C2/m", "property": "Mössbauer parameters", "of": {"nucleus": "237Np"}, "method": {"name": "r²SCAN+rVV10", "program": "dft", "known_error": "In our tests its isomer shifts missed 6 measured ones by 6 mm/s on average, of a range of 92."}, "notes": ["The parameters are for atoms at rest. They are calculated with harder PAW data than usual. Velocities are for the γ ray of 59.54 keV. The coupling is eQVzz, for the ground level's tabulated quadrupole moment Q of +3886 mb (Stone, IAEA, INDC(NDS)-0833, 2021).", "The isomer shift is against NpAl₂, from the density at the nucleus by a straight line that is fitted to the measured shifts of 6 sites. So few sites, of which only one is in a metal, make the known error itself unsure. The one of Np(VI) was missed by 16 mm/s when it was left out of the fit. We haven't compared this nucleus's calculated couplings with measured ones.", "Spin–orbit coupling is left out, which can move the gradients at and beside Tl and Np. In our tests it moved some heavy elements' by next to nothing, and Bi's in Bi₂Se₃ by over half.", "The gradients are those of the magnetic state, whose order, uneven filling of the orbitals or slight distortion can give a site a gradient or an asymmetry that the structure's symmetry forbids.", "The remaining notes are on the crystal's structure and ground state.", "A partly filled 5f shell has several states in r²SCAN, and a calculation can end in one that is up to 0.1 eV per atom above the lowest, with another gap and another ranking of the magnetic orders.", "The ground state's moments on neptunium are the spins alone, without the orbital moments that spin–orbit coupling brings. The real moments on neptunium, and their order, may be quite different, or they may vanish.", "r²SCAN puts the filled 5f levels of neptunium too high and the empty ones too low, which can close a gap, and then makes its magnetic order unreliable.", "Without a U, r²SCAN+rVV10 can turn an insulating sulfide or selenide with moments into a metal, as r²SCAN did GaV₄S₈ in our tests, though most such metals had no gap in HSE06 either.", "r²SCAN+rVV10 can give a metal moments that are too large, or that the real one lacks, and can choose the wrong order."], "caution": "The crystal's structure or ground state is in some doubt; see the notes after the results.", "values": {"sites": {"Np": {"isomer_shift_mm_per_s": 12, "quadrupole_coupling_mm_per_s": null}}}, "structure": {"cell": {"a": 6.735, "b": 11.619, "c": 8.04, "beta": 106.42}, "sites": [["Tl", "2a", 0, 0, 0], ["Tl", "4g", 0, 0.3451, 0], ["Cr", "4h", 0, 0.1669, 0.5], ["Np", "2d", 0, 0.5, 0.5], ["Se", "4i", 0.1986, 0, 0.6862], ["Se", "8j", 0.2476, 0.3181, 0.695]], "relaxed_in": "r²SCAN+rVV10", "starting_structure": "a calculated one from the Alexandria database"}, "ground_state": {"method": "r²SCAN+rVV10", "program": "dft", "energy_above_hull_meV_per_atom": 36, "magnetic_order": "ferromagnetic", "kind_of_order_is_decided_in_this_method": false}, "notes_on_the_results": {"notes": ["At Np the calculation gives a quadrupole coupling eQVzz of +19.46 mm/s, from Vzz = +9.95 at 63° to its shortest bond (to Se) and η = 0.66, with Vzz in 10²¹ V/m².", "No quadrupole coupling is given as a value, since the f shell may be partly filled, and this calculation can't be relied on for which of its orbitals are filled.", "No hyperfine field is given, since at Np it usually comes mostly from the 5f electrons' orbital moment, which needs spin–orbit coupling.", "The remaining notes are on the crystal's structure and ground state.", "The magnetic order is undecided, since the states that were compared may fill their orbitals differently.", "Spin–orbit coupling takes the ground state's density of states at the Fermi level from 0.18 to 0.35 per eV per atom."]}, "run_times": {"this_property": ["r²SCAN+rVV10 single point with electric field gradients, 2 runs (12 atoms, spin-polarised, 800 eV cutoff): 2.7 min (288 k-points) and 10 min (700 k-points) on 16 vCPUs (AMD EPYC)."]}}